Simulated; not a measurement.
{"formula": "C14H12ClN3OS", "space_group": "P-1", "property": "effective masses", "method": {"name": "r²SCAN+rVV10 without spin–orbit coupling or phonons, as the bare bands' conductivity masses, averaged over each edge's carriers at 300 K", "program": "The DFT code and BoltzTraP2 26.3.1"}, "notes": ["A carrier's mass is the harmonic mean over directions.", "The distance to the next band is the least at one k-point, among the states within 0.1 eV of the edge.", "A density-of-states mass gives the effective density of states at 300 K, and can lie under the conductivity mass where a band isn't parabolic.", "Values are capped at 50 mₑ. A heavier mass is only rough, and the interpolation's noise can make it far too light.", "Coordinates of k are in the reciprocal axes of the conventional cell.", "The remaining notes are on the crystal's structure and ground state.", "In a crystal of molecules, the gap in r²SCAN+rVV10 was typically 35 to 45% narrower than by G₀W₀ in our tests."], "values": {"electron_mass_mₑ": 3.1, "electron_masses_by_direction_mₑ": {"at 5° from [110]": 1.7, "at 5° from the normal to the ab plane": 3.0, "at 7° from [1−10]": 19}, "electron_density_of_states_mass_mₑ": 5.0, "effective_density_of_conduction_states_at_300_K_per_cm3": 2.8e+20, "conduction_bottom_at": "near k = (0.26, −0.32, 0.58)", "distance_to_the_next_conduction_band_eV": 0.03, "hole_mass_mₑ": "over 50", "hole_masses_by_direction_mₑ": {"at 5° from [11−1]": "over 50", "at 13° from [111]": "over 50", "at 16° from [1−10]": "over 50"}, "hole_density_of_states_mass_mₑ": 16, "effective_density_of_valence_states_at_300_K_per_cm3": 1.5e+21, "valence_top_at": "Γ", "distance_to_the_next_valence_band_eV": 0.19}, "structure": {"cell": {"a": 8.138, "b": 8.899, "c": 9.889, "alpha": 80.49, "beta": 65.38, "gamma": 85.59}, "sites": [["C", "2i", 0, 0.3399, 0.176], ["C", "2i", 0.0053, 0.7116, 0.9465], ["C", "2i", 0.0951, 0.7426, 0.6821], ["C", "2i", 0.1015, 0.8419, 0.9256], ["C", "2i", 0.1393, 0.7568, 0.4134], ["C", "2i", 0.1879, 0.92, 0.7809], ["C", "2i", 0.2727, 0.9988, 0.2473], ["C", "2i", 0.2851, 0.0653, 0.7531], ["C", "2i", 0.3036, 0.1981, 0.3914], ["C", "2i", 0.3458, 0.1434, 0.2562], ["C", "2i", 0.3729, 0.3351, 0.3928], ["C", "2i", 0.461, 0.2271, 0.1213], ["C", "2i", 0.4651, 0.638, 0.8785], ["C", "2i", 0.4885, 0.4153, 0.2573], ["H", "2i", 0.0662, 0.3496, 0.9416], ["H", "2i", 0.0337, 0.5841, 0.5814], ["H", "2i", 0.0766, 0.4391, 0.164], ["H", "2i", 0.1126, 0.8816, 0.0192], ["H", "2i", 0.1971, 0.1618, 0.7418], ["H", "2i", 0.2122, 0.1375, 0.4978], ["H", "2i", 0.2338, 0.9254, 0.4716], ["H", "2i", 0.3184, 0.075, 0.8473], ["H", "2i", 0.3369, 0.3794, 0.4972], ["H", "2i", 0.3715, 0.5758, 0.9827], ["H", "2i", 0.4075, 0.0732, 0.6488], ["H", "2i", 0.497, 0.1834, 0.0166], ["O", "2i", 0.2677, 0.9734, 0.1321], ["N", "2i", 0.094, 0.6879, 0.5575], ["N", "2i", 0.1852, 0.8696, 0.661], ["N", "2i", 0.2148, 0.8973, 0.3813], ["S", "2i", 0.0961, 0.6675, 0.2955], ["Cl", "2i", 0.4243, 0.413, 0.7421]], "relaxed_in": "r²SCAN+rVV10", "starting_structure": "a measured one from the Crystallography Open Database"}, "ground_state": {"method": "r²SCAN+rVV10", "program": "dft", "energy_above_hull_meV_per_atom": 232, "magnetic_order": "none"}, "notes_on_the_results": {"notes": ["Holes, whose edge lies at Γ: 52 mₑ at 5° from [11−1], 210 at 13° from [111] and 550 at 16° from [1−10], with a harmonic mean of 120. Their density-of-states mass, with all bands and valleys, is 15.6 mₑ. At the edge's own wavevector, the next band lies 0.24 eV lower. Among the states within 0.1 eV of the edge, that vertical distance falls to about 0.19 eV."], "on_the_method": {"known_error": "We have no test on crystals of molecules or on bands as narrow as its electrons' and holes', whose masses depend strongly on the functional, and whose real carriers often hop as small polarons."}}, "run_times": {"this_property": ["r²SCAN+rVV10 single point with band energies, 6 runs (64 atoms, 18 k-points): from 16 s (bands at 1 k-point) to 67 s (bands at 320 k-points) on 16 vCPUs, summing to 3.5 min.", "BoltzTraP2, band interpolation and Boltzmann transport (64 atoms, 6 bands, 330 irreducible k-points): 5 s on 4 vCPUs (AMD EPYC).", "Together these used 57 vCPU-minutes."]}}